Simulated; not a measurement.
{"formula": "Dy2O3", "space_group": "Ia-3", "property": "elastic stiffness", "method": {"name": "r²SCAN, from the stresses under strains of about 1% with the atoms relaxed, at 0 K", "program": "our DFT code", "known_error": "In our tests of r²SCAN on semiconductors and insulators without moments, the bulk modulus was typically 6% from the measured one (167 crystals), and the shear modulus 4%, mostly too high (57)."}, "notes": ["The constants are the independent ones, in Voigt's notation.", "The first three moduli are a polycrystal's, as Hill's means of Reuss's and Voigt's bounds, and they give the sound speeds and the Debye temperature. The hydrostatic bulk modulus is a single crystal's, in the limit of zero pressure. The minimum conductivity is Cahill's estimate of what vibrations alone would carry in the same solid fully disordered, at high temperature, and isn't the crystal's.", "An elastically stable crystal can still have unstable vibrations.", "With 4f held in the core, any softening from those electrons' order or their response to a strain is left out. In our tests on 19 such crystals of trivalent lanthanides, eight of them elements, the bulk modulus was typically 4% from the measured one.", "The remaining notes are on the crystal's structure and ground state.", "Dy is calculated as trivalent, with its 4f electrons held in the core, so their moment and levels are left out. Its PAW file is pslibrary's, regenerated with an added f projector that was set by agreement with VASP.", "The gap in r²SCAN is usually too narrow, but the 4f levels that are left out, above all Pr's and Tb's, can really lie inside a wide gap, and make the real one narrower still."], "caution": "The crystal's structure or ground state is in some doubt; see the notes after the results.", "values": {"bulk_modulus_GPa": 156, "shear_modulus_GPa": 67.5, "young_modulus_GPa": 177, "poisson_ratio": 0.31, "elastically_stable": true, "elastic_constants_GPa": {"C11": 231, "C12": 119, "C44": 76.5}, "density_g_per_cm3": 8.33, "hydrostatic_bulk_modulus_GPa": 156, "bulk_modulus_bounds_GPa": [156, 156], "shear_modulus_bounds_GPa": [66.8, 68.3], "universal_anisotropy_index": 0.11, "bulk_over_shear_modulus": 2.31, "young_moduli_along_x_y_z_GPa": [150, 150, 150], "linear_compressibilities_along_x_y_z_per_TPa": [2.14, 2.14, 2.14], "longitudinal_sound_speed_km_per_s": 5.44, "transverse_sound_speed_km_per_s": 2.85, "mean_sound_speed_km_per_s": 3.19, "debye_temperature_K": 386, "minimum_lattice_thermal_conductivity_W_per_m_K": 1.0}, "measured": ["The measured bulk modulus is 150.6 GPa, extrapolated to zero porosity, at room temperature, by sonic resonance, on polycrystals (quoted by Munro, NISTIR 6853, 2002).", "The measured isotropic Young's modulus is 169.1 GPa, extrapolated to zero porosity, at room temperature, by sonic resonance, on polycrystals (quoted by Munro, NISTIR 6853, 2002). In a magnet, the spins and their domains can soften a measured modulus.", "Crystals usually soften as they warm, so a modulus that is measured at room temperature tends to lie below the true one at 0 K.", "Measured: Debye temperature 377.9 K (Mn2O3 type, polycrystal, 298 K, from elastic constants).", "Measured: Poisson's ratio 0.313 (293 K).", "Measured: Poisson's ratio 0.313 (Mn2O3 type, polycrystal, 298 K, resonance).", "Measured: Young's modulus 160 GPa (ceramic).", "Measured: Young's modulus 170.5 GPa (ceramic, pore-free).", "Measured: Young's modulus 186 GPa (powder, sonic resonance).", "Measured: bulk modulus 144 GPa (powder, sonic resonance).", "Measured: bulk modulus 150 GPa (293 K).", "Measured: density 8.1 g/cm³ (X-ray density).", "Measured: density 8300 kg/m³, or 8.3 g/cm³.", "Measured: density 8.15 g/cm³ (bcc).", "Measured: longitudinal speed of sound 5.382 km/s (Mn2O3 type, polycrystal, 298 K, resonance).", "Measured: shear modulus 65 GPa (ceramic, 298 K, extrapolated to zero porosity).", "Measured: shear modulus 64.4 GPa (Mn2O3 type, polycrystal, 298 K, resonance).", "Measured: transverse speed of sound 2.809 km/s (Mn2O3 type, polycrystal, 298 K, resonance)."], "structure": {"cell": {"a": 10.598}, "sites": [["Dy", "8a", 0, 0, 0], ["Dy", "24d", 0.2825, 0, 0.25], ["O", "48e", 0.0986, 0.141, 0.6295]], "relaxed_in": "r²SCAN", "starting_structure": "a calculated one from the Materials Project"}, "ground_state": {"method": "r²SCAN", "program": "our DFT code", "energy_above_hull_meV_per_atom": 0, "magnetic_order_without_4f_moments": "none"}, "notes_on_the_results": {"notes": ["The remaining notes are on the crystal's structure and ground state.", "Only estimates put some other structures of this formula higher, so one may still be lower. They rest partly on a stored DFT result in VASP's r²SCAN+rVV10, shifted by a fit to the scale of our DFT code's r²SCAN, and partly on a structure that a learned potential relaxed, and DFT didn't."]}, "run_times": {"this_property": ["Our DFT code, r²SCAN relaxation in a fixed cell for the elastic constants, 3 runs (40 atoms, 32 k-points): from 11 s (2 steps) to 32 s (4 steps) on 16 vCPUs (AMD EPYC), summing to 64 s."]}}